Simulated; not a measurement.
{"formula": "K2Fe(SO4)F3", "space_group": "Pbcn", "property": "orbital make-up of the electronic states", "method": {"name": "r²SCAN+U (U = 2.5 eV on Fe), with Löwdin's projections of the states", "program": "our DFT code", "known_error": "In our tests on eleven compounds of Cr to Ni, VASP's U, which acts on other orbitals than our DFT code's, gave the d states 1 to 9 points more of the valence edge, in one made the lowest empty state another band's, and moved the d states' centre up by up to 0.4 eV and the anion's p down by up to 0.6 in the five where those were compared, while another choice of orbitals often changes a share by 10 to 60% of itself."}, "notes": ["Our DFT code projects the states on free atoms' orbitals, made orthogonal by Löwdin's method, and our own script averages over energy, so counts and shares are approximate.", "A shell's centre is the mean energy of the middle 80% of its filled states, over all its element's atoms, and its marks are the means around their 10% and 90% points. Its count includes its share of the bonds, so a formally empty shell has one too.", "What a shell has below the lowest energy that is counted, as in the 2s bands of N, O and F, is left out, so its count can be short.", "Energies are from the valence-band top, and states are counted down to −12 eV, or −17 for K 3p. A shell may have gaps between its marks, so its centre is a mean and needn't be a level. Weight in a distant band can pull a mark far out, and the centre too.", "The U lowers the filled states of the shell that it acts on and raises the empty ones, so these figures depend on its size.", "The shares of the highest filled and the lowest empty state are means over any states that are degenerate with them. Those within 0.3 eV can differ, since a flatter band nearby can outweigh that state.", "The rest of the states lies in shells that aren't named, such as most elements' outer s, or in no orbital, as between the atoms. Most metals' empty p shells aren't projected on, so their neighbours' counts and shares take in part of that weight.", "The remaining notes are on the crystal's structure and ground state.", "In our tests on oxides, the gap in r²SCAN with a U missed measured ones by 0.5 eV on average, and was about as often too wide as too narrow.", "r²SCAN+U can choose the wrong magnetic order, or give one to a crystal that really has none."], "values": {"filled_shells": {"K 3p": {"electrons_per_atom": 6.0, "centre_eV": -10.69, "lower_mark_eV": -10.8, "upper_mark_eV": -10.6}, "Fe 3d": {"electrons_per_atom": 5.5, "centre_eV": -5.7, "lower_mark_eV": -7.2, "upper_mark_eV": -1.9}, "S 3p": {"electrons_per_atom": 1.2, "centre_eV": -5.84, "lower_mark_eV": -7.3, "upper_mark_eV": -3.4}, "O 2p": {"electrons_per_atom": 4.9, "centre_eV": -2.64, "lower_mark_eV": -6.8, "upper_mark_eV": -0.3}, "F 2p": {"electrons_per_atom": 5.7, "centre_eV": -2.73, "lower_mark_eV": -4.9, "upper_mark_eV": -1.6}}, "shares_within_0.3_eV_of_the_valence_band_top_percent": {"O 2p": 89, "F 2p": 6, "Fe 3d": 4, "the rest": 1}, "shares_within_0.3_eV_of_the_conduction_band_bottom_percent": {"Fe 3d": 91, "F 2p": 6, "O 2p": 2, "the rest": 1}, "shares_of_the_highest_filled_state_percent": {"O 2p": 79, "F 2p": 11, "Fe 3d": 9, "the rest": 1}, "shares_of_the_lowest_empty_state_percent": {"Fe 3d": 93, "O 2p": 4, "F 2p": 2, "the rest": 1}}, "structure": {"cell": {"a": 10.955, "b": 8.412, "c": 7.167}, "sites": [["K", "8d", 0.1967, 0.3284, 0.1877], ["Fe", "4a", 0, 0, 0], ["S", "4c", 0, 0.6854, 0.25], ["O", "8d", 0.0582, 0.2081, 0.6054], ["O", "8d", 0.0967, 0.4086, 0.8352], ["F", "4c", 0, 0.1027, 0.25], ["F", "8d", 0.1661, 0.0596, 0.9751]], "relaxed_in": "r²SCAN+U (U = 2.5 eV on Fe)", "starting_structure": "a calculated one from the Materials Cloud three-dimensional crystals database, as copied in the data set Massive Atomic Diversity"}, "ground_state": {"method": "r²SCAN+U", "program": "our DFT code", "energy_above_hull_meV_per_atom": 0, "magnetic_order": "antiferromagnetic"}, "notes_on_the_results": {"notes": ["The highest energy at which K 3p holds most of the states is −10.57 eV, and the next band begins 1.35 eV above that."]}, "run_times": {"this_property": ["Our DFT code, r²SCAN+U single point with density of states (44 atoms, 36 k-points, 280-point k-mesh for the density of states, spin-polarised): 7.9 min on 16 vCPUs (Intel Xeon)."]}}